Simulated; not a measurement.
{"formula": "MnIrSn", "space_group": "F-43m", "property": "relaxed structure and ground state", "method": {"name": "r²SCAN+D3", "program": "dft", "in_general": "The crystal is relaxed with density functional theory in a plane-wave PAW code, using r²SCAN+D3, with spin. That is r²SCAN, a meta-GGA functional, with the D3(BJ) correction for dispersion forces. DFT starts from a learned potential's guess (PET-MAD or PET-OMat) where that lies near the starting structure, and from the starting structure too where the guess goes far. A few collinear magnetic orders are tried wherever a moment survives, and the relaxation keeps the starting symmetry unless such an order lowers it. All this is at 0 K, for perfectly ordered crystals, without zero-point energy, spin–orbit coupling or a Hubbard U. D3 adds an attraction between pairs of atoms, whose strength goes by their elements and their numbers of neighbours. It is used with Becke–Johnson damping and without its three-body term. D4 has one, but its pair terms differ too, since they depend on charges and have other fitted numbers. In the binding between layers, chains or molecules, that difference outweighed the triples in about half of 38 crystals that we compared. For some elements the pairs' strength can change abruptly with the number of neighbours, which put steps of up to 75 meV per atom in the energies of their measured crystals as we scaled the cells. Such steps turned up with Cr, Mn, Fe, Co, Ni, Ge, Mo, Tc, Ru, Pd, In, Sn, W, Re, Tl and Pb, though seldom with some of them.", "caveats": ["Grey tin, the reference for Sn, really lies about 0.02 eV per atom below white tin, the metal (Mehl et al., arXiv:2010.07168), and r²SCAN makes that 0.13. So a metal's formation energy can be about 0.1 eV too high for each Sn atom, as our fit to measured intermetallics also finds, with a wide scatter. That changes its energy above competing phases only as far as elemental Sn is one of those competing phases.", "In our tests, without D3, r²SCAN made most magnetic metals' net moments too large, a few by over half. A weak moment can be several times too large, and even a large one may not be real."]}, "notes": ["Grey tin, the reference for Sn, really lies about 0.02 eV per atom below white tin, the metal (Mehl et al., arXiv:2010.07168), and r²SCAN makes that 0.13. So a metal's formation energy can be about 0.1 eV too high for each Sn atom, as our fit to measured intermetallics also finds, with a wide scatter. That changes its energy above competing phases only as far as elemental Sn is one of those competing phases.", "In our tests, without D3, r²SCAN made most magnetic metals' net moments too large, a few by over half. A weak moment can be several times too large, and even a large one may not be real.", "The dispersion term of r²SCAN+D3 can change abruptly with an atom's number of neighbours. As we scaled measured crystals' cells, this put steps of up to 75 meV per atom in the energies of some with Mn, and of up to 6 meV per atom in the energies of some with Sn. We didn't check this crystal or its elements' references for such a step. One could make its cell and energy wrong."], "caution": "Some of these results are doubtful; see the notes after them.", "structure": {"cell": {"a": 6.111}, "sites": [["Mn", "4a", 0, 0, 0], ["Ir", "4c", 0.25, 0.25, 0.25], ["Sn", "4b", 0.5, 0.5, 0.5]], "relaxed_in": "r²SCAN+D3", "starting_structure": "a calculated one from the Open Quantum Materials Database", "before_relaxation": {"space_group": "F-43m", "cell": {"a": 6.149}, "sites": [["Mn", "4a", 0, 0, 0], ["Ir", "4c", 0.25, 0.25, 0.25], ["Sn", "4b", 0.5, 0.5, 0.5]]}}, "values": {"volume_Å3_per_atom": 19.02, "density_g_per_cm3": 10.65, "formation_energy_eV_per_atom": -0.32, "band_gap_eV": 0.0, "magnetic_order": "antiferromagnetic", "net_spin_moment_μB_per_formula_unit": 0.0, "largest_atomic_spin_moment_μB": 3.88}, "notes_on_the_results": {"notes": ["Relaxed MnIrSn: space group F-43m, 3 atoms in the primitive cell, 19.02 Å³ per atom, 10.65 g/cm³", "Neighbours: Mn has 4 Ir at 2.65 Å and 6 Sn at 3.06 Å. Ir has 4 Mn at 2.65 Å and 4 Sn at 2.65 Å. Sn has 4 Ir at 2.65 Å and 6 Mn at 3.06 Å.", "Formation energy: −0.320 eV per atom, from antiferromagnetic δ-Mn (space group Im-3m, not its usual form), fcc Ir (space group Fm-3m) and grey Sn (space group Fd-3m).", "Magnetism: antiferromagnetic, with no net moment. Spins are opposed in half of the Mn–Mn pairs at 4.32 Å and in all at 6.11 Å. The spins form alternating (111) layers, 3.5 Å apart. The moments within atomic spheres, whose radii are about 0.4 of each atom's shortest bond and so grow with it, are Mn ±3.88, Ir ±0.05 μB.", "This is the lowest state found from six collinear starts. On the structure relaxed from parallel spins, rougher runs with fewer k-points give the states these energies in meV per Mn, by the share of Mn–Mn pairs that are opposed: this order (half at 4.33 Å and all at 6.13 Å), −175; 2/3 at 4.33 Å and none at 6.13 Å, −164; 2/3 at 4.33 Å and 1/3 at 6.13 Å, −164; 7/12 at 4.33 Å and half at 6.13 Å, −145; parallel, 0. With each relaxed and with the full k-points, this state lies 180 meV per Mn below parallel spins. The list leaves out further states, from −96 up.", "This order shifts atoms by up to 0.04 Å, which is averaged out in the structure above.", "Band gap (r²SCAN+D3): none, so it is a metal. The density of states at the Fermi level, averaged over about 0.1 eV, is 0.42 per eV per atom."]}, "run_times": {"this_calculation": ["The learned potential PET-OMat, first guess at the structure, which DFT may not use (3 atoms): 10 s on 4 vCPUs (AMD EPYC).", "r²SCAN+D3 single point, 9 runs (spin-polarised): from 3 s (3 atoms, 6×6×6 k-mesh) to 62 s (12 atoms, 128 k-points, light settings) on 4 vCPUs (AMD EPYC), summing to 3.1 min.", "r²SCAN+D3 single point (12 atoms, 128 k-points, spin-polarised, light settings): 11 s on 16 vCPUs (AMD EPYC).", "r²SCAN+D3 relaxation (3 atoms, 9×9×9 k-mesh, spin-polarised, 4 steps): 6 s on 4 vCPUs (AMD EPYC).", "r²SCAN+D3 relaxation, 2 runs (spin-polarised): 6 s (3 atoms, 15×15×15 k-mesh, 3 steps) and 11 s (6 atoms, 392 k-points, 5 steps) on 16 vCPUs.", "r²SCAN+D3 single point with band energies (6 atoms, 864 k-points, bands at 213 k-points, spin-polarised): 35 s on 16 vCPUs (Intel Xeon).", "s-dftd3, D3 dispersion energies at several volumes (3 atoms): 1 s on 4 vCPUs (AMD EPYC).", "Together these used 31 vCPU-minutes."]}}